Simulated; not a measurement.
{"formula": "HfPd3Ga2", "space_group": "P-3m1", "property": "orbital make-up of the electronic states", "method": {"name": "r²SCAN, with Löwdin's projections of the states", "program": "our DFT code", "known_error": "In our tests on 61 crystals, our DFT code and VASP agreed within 0.05 eV on a centre and 1 point on a share nine times in ten, but another choice of orbitals often changes a share by 10 to 60% of itself, and typically moves a centre by 0.1 eV, or by 0.3 for an early metal's d and 0.7 for a metal's p."}, "notes": ["Our DFT code projects the states on free atoms' orbitals, made orthogonal by Löwdin's method, and our own script averages over energy, so counts and shares are approximate.", "A shell's centre is the mean energy of the middle 80% of its filled states, over all its element's atoms, and its marks are the means around their 10% and 90% points. Its count includes its share of the bonds, so a formally empty shell has one too.", "Energies are from the Fermi level, and states are counted down to −12 eV, or −17 for Hf 5d, Ga 4s and Ga 4p. A shell may have gaps between its marks, so its centre is a mean and needn't be a level. Weight in a distant band can pull a mark far out, and the centre too.", "Densities of states are of both spins, and are converged to about 5%, except beside narrow peaks and in dips. Those at the Fermi level are averaged over about 0.1 eV, so beside a steep edge they take in its tail.", "The rest of the states lies in shells that aren't named, such as most elements' outer s, or in no orbital, as between the atoms. Most metals' empty p shells aren't projected on, so their neighbours' counts and shares take in part of that weight.", "These states are calculated without spin–orbit coupling, which would split Hf 5d."], "values": {"filled_shells": {"Hf 5d": {"electrons_per_atom": 2.8, "centre_eV": -3.23, "lower_mark_eV": -6.6, "upper_mark_eV": -0.4}, "Pd 4d": {"electrons_per_atom": 9.2, "centre_eV": -3.89, "lower_mark_eV": -5.5, "upper_mark_eV": -2.2}, "Ga 4s": {"electrons_per_atom": 1.1, "centre_eV": -7.43, "lower_mark_eV": -9.3, "upper_mark_eV": -2.3}, "Ga 4p": {"electrons_per_atom": 2.3, "centre_eV": -3.72, "lower_mark_eV": -7.0, "upper_mark_eV": -0.7}}, "states_at_the_fermi_level_per_eV_per_atom": 0.39, "mean_states_per_eV_per_atom_in_ranges_from_the_fermi_level": {"−1.5 to 0 eV": 0.47, "−0.3 to 0 eV": 0.38, "0 to 0.3 eV": 0.46, "0 to 1.5 eV": 0.38}, "shares_at_the_fermi_level_percent": {"Hf 5d": 34, "Pd 4d": 28, "Ga 4p": 25, "Ga 4s": 4, "the rest": 9}, "states_at_the_fermi_level_per_eV_per_atom_of_its_element": {"Hf 5d": 0.78, "Pd 4d": 0.22, "Ga 4s": 0.051, "Ga 4p": 0.29}}, "structure": {"cell": {"a": 4.44, "c": 11.042}, "sites": [["Hf", "2d", "1/3", "2/3", 0.1737], ["Pd", "2c", 0, 0, 0.2754], ["Pd", "2d", "1/3", "2/3", 0.4289], ["Pd", "2d", "1/3", "2/3", 0.9266], ["Ga", "1a", 0, 0, 0], ["Ga", "1b", 0, 0, 0.5], ["Ga", "2d", "1/3", "2/3", 0.6756]], "relaxed_in": "r²SCAN", "starting_structure": "a calculated one from the Alexandria database"}, "ground_state": {"method": "r²SCAN", "program": "our DFT code", "energy_above_hull_meV_per_atom": 68, "magnetic_order": "none"}, "notes_on_the_results": {"notes": ["Within 1.5 eV of the Fermi level the density of states, per eV and atom and averaged over about 0.1 eV, is highest (0.70) at −1.10 eV. It stays above half of that from −1.43 to +0.68 eV. Within 1.5 eV of the Fermi level it is lowest (0.18) at +1.20 eV."]}, "run_times": {"this_property": ["Our DFT code, r²SCAN single point with density of states (12 atoms, 324 k-points, 1,734-point k-mesh for the density of states): 34 s on 16 vCPUs (Intel Xeon)."]}}